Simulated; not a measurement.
{"formula": "NdAlO3", "space_group": "R-3c", "property": "band gap under pressure", "method": {"name": "r²SCAN, from cells of slightly less and more volume with the shape and atoms relaxed, at 0 K", "program": "our DFT code", "known_error": "In our tests of r²SCAN on nine mostly stiff crystals without moments, the gap's dE/d ln V was on average 1.0 eV from the measured one and its dE/dP 7 meV per GPa, though a soft crystal's error per GPa can be many times that; none of those tests used our PAW files with 4f in the core."}, "notes": ["With 4f held in the core, the band edges are those of the other electrons, and the real crystal may have a 4f level between them.", "The remaining notes are on the crystal's structure and ground state.", "Nd is calculated as trivalent, with its 4f electrons held in the core, so their moment and levels are left out. Its PAW file is pslibrary's, regenerated with an added f projector that was set by agreement with VASP.", "The gap in r²SCAN is usually too narrow, but the 4f levels that are left out, above all Pr's and Tb's, can really lie inside a wide gap, and make the real one narrower still."], "caution": "Some of these results are doubtful; see the notes after them.", "structure": {"cell": {"a": 5.335, "c": 12.914}, "sites": [["Nd", "6a", 0, 0, 0.25], ["Al", "6b", 0, 0, 0], ["O", "18e", 0.4514, 0, 0.25]], "relaxed_in": "r²SCAN", "starting_structure": "a calculated one from the Materials Project"}, "values": {"gap_slope_with_pressure_meV_per_GPa": -4.5, "gap_slope_with_log_volume_eV": 0.94, "least_direct_gap_slope_with_log_volume_eV": 1.18, "hydrostatic_bulk_modulus_GPa": 208}, "ground_state": {"method": "r²SCAN", "program": "our DFT code", "energy_above_hull_meV_per_atom": 0, "band_gap_eV": 4.76, "magnetic_order_without_4f_moments": "none"}, "notes_on_the_results": {"notes": ["With 2% less and more volume (steps of 0.02 in ln V), and the shape and atoms relaxed, the pressure changes by +4.33 and −3.98 GPa, which is a bulk modulus of 208 GPa. Each 1% of volume changes a by 0.33% and c by 0.33%.", "The r²SCAN gap changes by −19 meV when squeezed and by +18 meV when stretched, so dE/d ln V is 0.94 eV and dE/dP is −4.5 meV per GPa.", "The least direct gap changes by −25 meV when squeezed and by +22 meV when stretched, so its dE/d ln V is 1.18 eV and its dE/dP is −5.7 meV per GPa.", "A slope of under 1 eV in the volume is within the method's error, so even its sign is unsure."]}, "run_times": {"this_property": ["Our DFT code, r²SCAN relaxation in a fixed cell, 5 runs (10 atoms, 7×7×7 k-mesh): from 6 s to 7 s (both of those: 1 step) on 16 vCPUs (AMD EPYC), summing to 33 s.", "Our DFT code, r²SCAN single point with band energies, 3 runs (10 atoms, 108 k-points, bands at 33 k-points): 6 to 7 s each on 4 vCPUs (AMD EPYC), summing to 19 s.", "Together these used 10 vCPU-minutes."]}}